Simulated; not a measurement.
{"formula": "CuBSe2", "space_group": "I-42d", "property": "lattice thermal conductivity", "of": {"temperature_K": 300}, "method": {"name": "the phonons' Boltzmann equation with three-phonon, four-phonon and isotope scattering, and wave-like tunnelling between branches, on forces from r²SCAN", "program": "The DFT code, phono3py 4.13 and FourPhonon 1.3, with our own scripts for the force constants", "known_error": "In our test of r²SCAN near 300 K on 44 crystals that are bonded in three dimensions, it lay typically 13% above single crystals' measured values and 50% above polycrystals', and one in ten was off by a factor of 2."}, "notes": ["The crystal is taken as perfectly ordered, and any mixing of its elements on one kind of site, as in a solid solution, would usually lower the conductivity, and greatly if their masses differ widely.", "The conductivity is a mean over directions, for the perfect lattice as it is at 0 K, whether or not that survives to this temperature.", "The force constants were fitted to the forces in 140 randomly displaced supercells, with Born charges found by perturbation theory with r²SCAN.", "The strongest bonds set the cubic forces' share, which says little of a loosely held atom.", "The carriers' medians are weighted by the heat that each mode carries, and that of the free path needn't be the product of the other two. These medians follow whichever modes still carry the heat, so more scattering can raise them.", "Branches are counted from the lowest at each wavevector.", "The phonons' mesh has 1,210 wavevectors, and a listed mode's share of the heat is that of all its equivalent wavevectors together. The modes nearest Γ also stand for the longer waves that the mesh misses, so their shares, and those of the lowest frequencies, depend on the mesh.", "Tunnelling between branches is in the conductivity, and is left out of the shares of the heat and of the medians. Tunnelling isn't calculated again for any figure in grains, with one isotope or without four-phonon scattering.", "The grains' walls are taken to scatter every phonon.", "Wavevectors q are in the reciprocal axes of the conventional cell.", "The remaining notes are on the crystal's structure and ground state.", "r²SCAN puts Cu's and Ag's filled d levels too high, so such a compound's gap is typically 0.6 to 1.1 eV too narrow, and can close."], "values": {"conductivity_W_per_m_K": 7.3, "conductivity_by_axis_W_per_m_K": {"a": 6.9, "b": 6.9, "c": 8.0}, "isotopically_pure_conductivity_W_per_m_K": 7.5, "conductivity_in_100_nm_grains_W_per_m_K": 3.7, "lattice_thermal_diffusivity_mm2_per_s": 3.5, "isochoric_heat_capacity_MJ_per_m3_K": 2.09, "heat_carriers": {"median_free_path_nm": 100, "median_speed_km_per_s": 2.7, "median_lifetime_ps": 34, "percent_of_heat_capacity_that_carries_half_the_heat": 0.51}, "frequency_below_which_heat_is_carried_cm-1": {"50%": 45, "90%": 118}, "percent_of_heat_by_frequency_cm-1": {"0 to 20": 2, "20 to 40": 39, "40 to 60": 28, "60 to 80": 15, "80 to 100": 4, "100 to 120": 2, "120 to 140": 0, "140 to 160": 3, "160 to 180": 3, "over 180": 4}, "percent_of_heat_by_branch": {"1": 34, "2": 27, "3": 24, "4": 1, "5": 3, "6": 1, "7 to 24": 10}, "modes_that_carry_the_most_heat": [{"branch": 3, "at": "q = (0, 0, 1/5)", "equivalent_wavevectors": 2, "frequency_cm-1": 33, "speed_km_per_s": 4.7, "lifetime_ps": 170, "percent_of_heat": 5.8}, {"branch": 3, "at": "q = (1/11, 0, 0)", "equivalent_wavevectors": 4, "frequency_cm-1": 29, "speed_km_per_s": 5.0, "lifetime_ps": 86, "percent_of_heat": 5.3}, {"branch": 1, "at": "q = (1/11, 0, 1/5)", "equivalent_wavevectors": 8, "frequency_cm-1": 22, "speed_km_per_s": 2.5, "lifetime_ps": 150, "percent_of_heat": 4.5}, {"branch": 3, "at": "q = (1/11, 0, 1/5)", "equivalent_wavevectors": 8, "frequency_cm-1": 48, "speed_km_per_s": 5.0, "lifetime_ps": 35, "percent_of_heat": 4.1}, {"branch": 2, "at": "q = (1/11, 0, 0)", "equivalent_wavevectors": 4, "frequency_cm-1": 21, "speed_km_per_s": 3.5, "lifetime_ps": 120, "percent_of_heat": 3.5}, {"branch": 2, "at": "q = (1/11, 0, 1/5)", "equivalent_wavevectors": 8, "frequency_cm-1": 31, "speed_km_per_s": 3.3, "lifetime_ps": 48, "percent_of_heat": 2.5}, {"branch": 1, "at": "q = (1/11, 0, 0)", "equivalent_wavevectors": 4, "frequency_cm-1": 19, "speed_km_per_s": 3.4, "lifetime_ps": 86, "percent_of_heat": 2.3}, {"branch": 2, "at": "q = (1/11, 1/11, 1/5)", "equivalent_wavevectors": 8, "frequency_cm-1": 31, "speed_km_per_s": 2.8, "lifetime_ps": 61, "percent_of_heat": 2.0}], "heat_capacity_weighted_anharmonic_linewidth_percent_of_frequency": 1.4, "cubic_forces_at_classical_thermal_displacements_percent_of_harmonic": 17, "four_phonon_percent_of_heat_carrying_phonons_scattering": 6, "tunnelling_percent_of_conductivity": 3}, "structure": {"cell": {"a": 5.287, "c": 9.67}, "sites": [["Cu", "4a", 0, 0, 0], ["B", "4b", 0, 0, 0.5], ["Se", "8d", 0.2964, 0.25, 0.125]], "relaxed_in": "r²SCAN", "starting_structure": "a calculated one from the Materials Project"}, "ground_state": {"method": "r²SCAN", "program": "dft", "energy_above_hull_meV_per_atom": 42, "magnetic_order": "none"}, "notes_on_the_results": {"notes": ["The conductivity would be 7% higher without four-phonon scattering, and unchanged in the relaxation-time approximation.", "Our own correction for the longest sound waves, which phono3py's mesh samples poorly, gives 16% of the conductivity.", "A separate calculation of its harmonic spectrum, by frozen waves, found no imaginary mode at its own wavevectors."]}, "run_times": {"this_property": ["Drawing of randomly displaced supercells: 1 s on 4 vCPUs (AMD EPYC).", "r²SCAN single point, 46 runs: from 11 s (24 atoms, 32 k-points) to 79 s (40 atoms, 12 k-points) on 16 vCPUs, summing to 20 min.", "r²SCAN single point, 98 runs: from 15 s (24 atoms, 12 k-points) to 92 s (40 atoms, 9 k-points) on 4 vCPUs, summing to 63 min.", "r²SCAN DFPT permittivity and Born charges with their ground state (8 atoms, 5×5×5 k-mesh, 6×6×6 k-mesh for the field's response in a reduced basis): 3.0 min on 4 vCPUs (AMD EPYC).", "phono3py and FourPhonon, phonon Boltzmann transport with three-phonon scattering and randomly sampled four-phonon processes, after a fit of force constants to given forces (8 atoms, 1,210 three-phonon q-points): 3.8 min on 16 vCPUs (AMD EPYC).", "Together these used 11 vCPU-hours."]}}